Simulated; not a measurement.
{"formula": "TaWMo", "space_group": "I4mm", "property": "orbital make-up of the electronic states", "method": {"name": "r²SCAN, with Löwdin's projections of the states", "program": "our DFT code", "known_error": "In our tests on 61 crystals, our DFT code and VASP agreed within 0.05 eV on a centre and 1 point on a share nine times in ten, but another choice of orbitals often changes a share by 10 to 60% of itself, and typically moves a centre by 0.1 eV, or by 0.3 for an early metal's d and 0.7 for a metal's p."}, "notes": ["Our DFT code projects the states on free atoms' orbitals, made orthogonal by Löwdin's method, and our own script averages over energy, so counts and shares are approximate.", "A shell's centre is the mean energy of the middle 80% of its filled states, over all its element's atoms, and its marks are the means around their 10% and 90% points. Its count includes its share of the bonds, so a formally empty shell has one too.", "Energies are from the Fermi level, and states are counted down to −17 eV. A shell may have gaps between its marks, so its centre is a mean and needn't be a level. Weight in a distant band can pull a mark far out, and the centre too.", "Densities of states are of both spins, and are converged to about 5%, except beside narrow peaks and in dips. Those at the Fermi level are averaged over about 0.1 eV, so beside a steep edge they take in its tail.", "The rest of the states lies in shells that aren't named, such as most elements' outer s, or in no orbital, as between the atoms. Most metals' empty p shells aren't projected on, so their neighbours' counts and shares take in part of that weight.", "These states are calculated without spin–orbit coupling, which would split Ta 5d and W 5d."], "structure": {"cell": {"a": 3.193, "c": 9.645}, "sites": [["Ta", "2a", 0, 0, 0], ["W", "2a", 0, 0, 0.3279], ["Mo", "2a", 0, 0, 0.6693]], "relaxed_in": "r²SCAN", "starting_structure": "a calculated one from the Alexandria database"}, "values": {"filled_shells": {"Ta 5d": {"electrons_per_atom": 3.9, "centre_eV": -2.38, "lower_mark_eV": -4.5, "upper_mark_eV": -0.7}, "W 5d": {"electrons_per_atom": 4.9, "centre_eV": -2.48, "lower_mark_eV": -4.5, "upper_mark_eV": -0.8}, "Mo 4d": {"electrons_per_atom": 5.3, "centre_eV": -2.42, "lower_mark_eV": -4.5, "upper_mark_eV": -0.8}}, "states_at_the_fermi_level_per_eV_per_atom": 0.36, "mean_states_per_eV_per_atom_in_ranges_from_the_fermi_level": {"−1.5 to 0 eV": 1.04, "−0.3 to 0 eV": 0.42, "0 to 0.3 eV": 0.33, "0 to 1.5 eV": 0.46}, "shares_at_the_fermi_level_percent": {"Ta 5d": 27, "W 5d": 24, "Mo 4d": 23, "the rest": 26}, "states_at_the_fermi_level_per_eV_per_atom_of_its_element": {"Ta 5d": 0.29, "W 5d": 0.26, "Mo 4d": 0.24}}, "ground_state": {"method": "r²SCAN", "program": "our DFT code", "energy_above_hull_meV_per_atom": 7, "magnetic_order": "none"}, "notes_on_the_results": {"notes": ["Within 1.5 eV of the Fermi level the density of states, per eV and atom and averaged over about 0.1 eV, is highest (1.61) at −1.10 eV. It stays above half of that from −2.88 to −0.53 eV, which reaches beyond those 1.5 eV. Within 1.5 eV of the Fermi level it is lowest (0.32) at +0.25 eV."]}, "run_times": {"this_property": ["Our DFT code, r²SCAN single point with density of states (3 atoms, 12×12×12 k-mesh, 22×22×22 k-mesh for the density of states): 54 s on 4 vCPUs (AMD EPYC)."]}}